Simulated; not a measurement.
{"formula": "NaPb2NpO6", "space_group": "P2_1/c", "property": "refractive index and optical absorption", "method": {"name": "r²SCAN by independent particles, moved to HSE06's gap, without excitons, local fields, phonons or spin–orbit coupling", "program": "dft", "known_error": "In our tests on 54 crystals with direct gaps over 1.2 eV, it missed the refractive index measured below the gap by 3% on average, while Abbe numbers were about a quarter too high, and absorption near the edge was often only half the measured."}, "notes": ["The onsets share the error of HSE06's gap. In our three tests on gaps that end in an empty f level, HSE06 without spin–orbit coupling lay 0 to 1.1 eV above the measured optical gap.", "Coordinates of k are in the reciprocal axes of the conventional cell.", "The remaining notes are on the crystal's structure and ground state.", "Where empty 5f levels set the gap, that in r²SCAN can be far narrower than a hybrid functional's, and we haven't tested it against measurement.", "With spin–orbit coupling a gap in r²SCAN is usually too narrow, so it needn't be nearer the real one than the gap without."], "caution": "Some of these results are doubtful; see the notes after them.", "structure": {"cell": {"a": 5.829, "b": 6.143, "c": 10.459, "beta": 123.25}, "sites": [["Na", "2a", 0, 0, 0], ["Pb", "4e", 0.2516, 0.0594, 0.731], ["Np", "2d", 0.5, 0, 0.5], ["O", "4e", 0.1817, 0.1598, 0.4828], ["O", "4e", 0.2946, 0.7361, 0.4502], ["O", "4e", 0.3621, 0.0548, 0.2648]], "relaxed_in": "r²SCAN", "starting_structure": "a calculated one from the Alexandria database"}, "values": {"refractive_index_at_long_wavelengths": 2.24, "electronic_permittivity": 5.02, "refractive_index_at_589_nm": 2.37, "refractive_index_at_589_nm_by_polarisation": {"nearly perpendicular to the ab plane": 2.31, "along b": 2.35, "at 7° from a": 2.46}, "birefringence_at_long_wavelengths": 0.137, "birefringence_at_589_nm": 0.153, "abbe_number": null, "onset_of_direct_absorption_at_1_per_μm_eV": 2.51, "onset_above_band_gap_eV": 0.07, "onset_of_direct_absorption_at_10_per_μm_eV": 3.59, "direct_absorption_at_589_nm_per_μm": 0, "efficiency_of_an_ideal_solar_cell_0.5_μm_thick_by_direct_absorption_percent": 11.8}, "ground_state": {"method": "r²SCAN", "program": "dft", "energy_above_hull_meV_per_atom": 63, "magnetic_order": "none"}, "notes_on_the_results": {"notes": ["Every transition is moved up by 1.44 eV, which makes the least direct gap 2.49 eV, as in HSE06. The band gap in HSE06 is 2.44 eV, and without phonons nothing is absorbed between the two.", "The transition across r²SCAN's least direct gap, at the zone-boundary point k = (0.5, 0.5, −0.5), is forbidden or nearly so: its Kane energy 2|p|²/m is under 0.01 eV. The first transition at that point whose mean Kane energy is 1 eV or more lies 2.65 eV higher.", "The polarisations' onsets lie close together: their spread, from where one reaches 1 per μm to where all do, is 0.04 eV.", "Up to 9 eV, the mean ε₂, smoothed by 0.1 eV, has peaks of 0.99 at 2.9 eV, 3.1 at 3.9 eV and 7.5 at 8.0 eV.", "The mean index rises by 0.2291 from 656 to 486 nm, for an Abbe number of 6.0, which doesn't count, since the crystal absorbs at or near those wavelengths.", "Sunlight (AM1.5G) offers 7.0 mA/cm² above the band gap of 2.44 eV, of which a film 500 nm thick on a mirror, with no reflection at its front, absorbs 6.0 by direct transitions. With only the radiative loss of a perfect absorber with that gap, a film's efficiency would be 11.8%. That is as uncertain as the absorption near the edge.", "The shift exceeds the gap that it corrects, so the strength of the absorption near the edge is uncertain. With an empty 5f shell, the real absorption can begin far under HSE06's gap. UO₃'s begins about 1 eV under it (Wei et al., Chem. Sci. 16, 6744, 2025), and uranyl salts absorb from 2.5 eV (Skrodzki et al., Sci. Rep. 8, 11629, 2018), though our HSE06 gives UO₂F₂ a gap of 5.0 eV. If p, d or f levels of Pb and Np form a band edge, spin–orbit coupling mixes them, which can brighten a weak or forbidden transition, though not one that parity forbids. r²SCAN misplaces the f levels of Np, so the transitions from or to them are unreliable.", "Spin–orbit coupling, which is left out, narrows the least direct gap by 0.32 eV, and may move the onsets by as much. A solar cell's efficiency could be far from this one."]}, "run_times": {"this_property": ["HSE06 single point with band energies (20 atoms, 60 k-points, bands at 8 k-points): 5.8 min on 16 vCPUs (Intel Xeon).", "r²SCAN single point with independent-particle optics, 2 runs (20 atoms, 60 k-points): 54 s (1 k-point for the optics, 51 empty bands) and 13 min (89 empty bands, k·p interpolation between the k-points) on 4 vCPUs (Intel Xeon).", "Together these used 2.5 vCPU-hours."]}}